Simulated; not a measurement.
{"formula": "MnSO4", "space_group": "Cmcm", "property": "relaxed structure and ground state", "method": {"name": "r²SCAN+rVV10", "program": "dft", "in_general": "The crystal is relaxed with density functional theory in a plane-wave PAW code, using r²SCAN+rVV10, with spin. That is r²SCAN, a meta-GGA functional, with the nonlocal rVV10 term for dispersion forces. DFT starts from a learned potential's guess (PET-MAD or PET-OMat) where that lies near the starting structure, and from the starting structure too where the guess goes far. A few collinear magnetic orders are tried wherever a moment survives, and the relaxation keeps the starting symmetry unless such an order lowers it. All this is at 0 K, for perfectly ordered crystals, without zero-point energy, spin–orbit coupling or a Hubbard U."}, "values": {"volume_Å3_per_atom": 11.8, "density_g_per_cm3": 3.54, "formation_energy_eV_per_atom": -1.77, "cohesive_energy_eV_per_atom": 4.76, "band_gap_eV": 3.64, "least_direct_gap_eV": 3.69, "magnetic_order": "antiferromagnetic", "net_spin_moment_μB_per_formula_unit": 0.0, "largest_atomic_spin_moment_μB": 4.19}, "structure": {"cell": {"a": 5.287, "b": 7.99, "c": 6.705}, "sites": [["Mn", "4a", 0, 0, 0], ["S", "4c", 0, 0.356, 0.25], ["O", "8f", 0, 0.2558, 0.0675], ["O", "8g", 0.2303, 0.4658, 0.25]], "relaxed_in": "r²SCAN+rVV10", "starting_structure": "a measured one from the Crystallography Open Database", "before_relaxation": {"space_group": "Cmcm", "cell": {"a": 5.267, "b": 8.046, "c": 6.848}, "sites": [["Mn", "4a", 0, 0, 0], ["S", "4c", 0, 0.35, 0.25], ["O", "8f", 0, 0.25, 0.058], ["O", "8g", 0.25, 0.469, 0.25]]}}, "measured": ["Measured at an unlisted temperature: a = 5.267 Å, b = 8.046 Å and c = 6.848 Å (Neues Jahrbuch für Mineralogie. Monatshefte, page 210, 1958; COD 1538523). The relaxed volume is 2.4% smaller. In the measured cell, the relaxed fractional coordinates put every atom within 0.11 Å of its measured place. One S atom's 4 nearest O in the measured crystal lie at a mean of 1.58 Å, and in the relaxed one the same atoms lie at a mean of 1.48 Å. Either the calculation or the measurement may be at fault, since published coordinates are often much less sure than the cell."], "notes_on_the_results": {"notes": ["Relaxed MnSO₄: space group Cmcm, 12 atoms in the primitive cell, 11.80 Å³ per atom, 3.54 g/cm³", "Neighbours: Mn has 6 O (2 at 2.09 and 4 at 2.22 Å) [MnO₆ octahedron, angles 80 to 100°]. S has 4 O (2 at 1.46 and 2 at 1.50 Å). O1 has 1 S at 1.46 Å and 1 Mn at 2.09 Å (S–O–Mn 136°). O2 has 1 S at 1.50 Å and 2 Mn at 2.22 Å. The shortest Mn–Mn distance is 3.35 Å.", "Formation energy: −1.770 eV per atom, from antiferromagnetic δ-Mn (space group Im-3m, lower in r²SCAN+rVV10 than its usual form), orthorhombic S₈ (space group Fddd) and O₂ molecules.", "Cohesive energy: 4.76 eV per atom, from free atoms. The elements' own are Mn 3.46, S 3.08, O 2.85. The calculated values leave out spin–orbit coupling, which hardly changes the cohesive energy of this crystal. That estimate has only the changes in the elements' own cohesive energies.", "Magnetism: antiferromagnetic, with no net moment. Spins are opposed in all of the Mn–Mn pairs at 3.35 Å and in none at 4.79 Å. The spins form alternating (001) layers, 3.4 Å apart. The moments within atomic spheres, whose radii are about 0.4 of each atom's shortest bond and so grow with it, are Mn ±4.19 μB.", "This is the lowest state found from nine collinear starts. On the structure relaxed from parallel spins, rougher runs with fewer k-points give the states these energies in meV per Mn, by the share of Mn–Mn pairs that are opposed: this order (all at 3.36 Å and none at 4.79 Å), −10.4; all at 3.36 Å and half at 4.79 Å, −9.0; half at 3.36 Å and half at 4.79 Å, −7.9; none at 3.36 Å and all at 4.79 Å, −7.3; parallel, 0. With each relaxed and with the full k-points, this state lies 10.7 meV per Mn below parallel spins. In the rougher runs, another order has nearly this one's energy, and a gap in r²SCAN+rVV10 that is about 0.4 eV narrower. The list leaves out further states, from −6.7 up.", "Band gap (r²SCAN+rVV10): 3.64 eV, indirect, from the zone-boundary point k = (0.5, 0.5, 0.5) to the zone-boundary point k = (0, 1, 0.5). The least direct gap is 3.69 eV, at the zone-boundary point k = (0, 1, 0.5). Here k is in the reciprocal axes of the conventional cell."]}, "run_times": {"this_calculation": ["r²SCAN+rVV10 single point, 11 runs (spin-polarised): from 5 s (12 atoms, 48 k-points, light settings) to 11 s (24 atoms, 24 k-points, light settings) on 4 vCPUs (AMD EPYC), summing to 82 s.", "r²SCAN+rVV10 single point, 3 runs (spin-polarised): from 9 s (24 atoms, 32 k-points, light settings) to 10 s (12 atoms, 288 k-points) on 16 vCPUs (Intel Xeon), summing to 28 s.", "r²SCAN+rVV10 relaxation, 2 runs (12 atoms, spin-polarised): 9 s (60 k-points, 7 steps) and 17 s (288 k-points, 6 steps) on 16 vCPUs (Intel Xeon).", "r²SCAN+rVV10 single point with band energies, 3 runs (12 atoms, 288 k-points, spin-polarised): from 6 s (bands at 23 k-points) to 9 s (bands at 134 k-points) on 16 vCPUs (AMD EPYC), summing to 23 s.", "Together these used 26 vCPU-minutes."]}}